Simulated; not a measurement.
{"material": "amorphous Si₁O₀.₄₄N₁.₀₄ on 3C-SiC", "family": "amorphous insulators on silicon, germanium and other cubic channels", "design": {"channel": "3C-SiC", "host": "Si", "guest": null, "share": 0.5, "nitrogen": 0.7}, "what": "one periodic stack of amorphous Si₁O₀.₄₄N₁.₀₄ and 3C-SiC(001), with two interfaces", "formula": "C60N56O24Si114", "method": "A stack is periodic, with two abrupt interfaces on 3C-SiC(001), and has no native oxide, interlayer, hydrogen or fixed charge. Both of the channel's faces end in Si. The insulator has just enough extra anions to take the electrons of the faces' cut bonds. The insulator was melted and quenched between the faces by the learned potential PET-MAD, with every mass set to 25 u, under restraints that keep the channel whole, its back bonds free of anions, the anions apart and the film unpolarised. Then r²SCAN relaxed it for up to about eight steps at one k-point, with the channel's inner planes held, and lined up the two sides by the potentials at their atoms. The insulator's edges are medians over 5 cells of the glass alone, which PET-MAD quenched and r²SCAN relaxed. They are from PBE0 with 1/ε∞ of exact exchange, in one snapshot of PET-MAD's zero-point and 300 K vibrations. The channel's edges are HSE06's at r²SCAN's lattice, with the valence edge raised as spin–orbit coupling raises r²SCAN's. The code is our DFT code, but for the channel's lattice and spin–orbit shift and the glass's ε∞, which are VASP's.", "check_against_measurements": {"summary": "This method failed its check, against internal photoemission from one group on 12 channels and photoemission from seven groups on silicon. Between channels, a change in the insulator's conduction edge over the channel's valence edge was 0.68 eV off (root mean square), where 0.5 was allowed and predicting no change gives 0.70. A change of insulator was 0.69 eV off for electrons, against 0.64, and 0.87 for holes, against 0.92. Without silica, both were about twice as far off as predicting no change. Against internal photoemission, the conduction edges of insulators other than silica lay 0.5 eV too low on silicon, on average, and 0.5 eV too high on germanium. Barriers for holes were 0.7 eV too high on average, and Al₂O₃'s and HfO₂'s on silicon 0.9 to 2.3 eV too high. Nine of the alloy channels weren't compared, SiGe among them. The channel's gap, which the barrier for electrons subtracts, is unchecked, as are the density, the permittivity and the bonds.", "properties": {}}, "caveats": ["The potential feels no long-range field, and it sets where the ions near the interface end up, and so the interface's dipole. Melting eight pairs again in r²SCAN moved their mean barriers by up to 0.7 eV, and the standard errors leave that out.", "A stack has a gap if r²SCAN gives it over 0.3 eV at its one k-point. The others are averaged in, and the mean is unsound if they are the majority.", "By our own rule, a cell is partly crystallised if its cations' strongest Bragg peak is over half a perfect crystal's. Glassy ones have 0.15 to 0.4 of it, and some lie between.", "The hybrid's gaps of these glasses can miss those of real films by about 2 eV either way. Silica's is 9.9 eV against a measured 8.9 (Afanas'ev and Stesmans, 2000)."], "this_stack": {"electron_barrier_ev": 4.224, "hole_barrier_ev": -0.657, "r2scan_gap_at_one_k_point_ev": 0.439}, "mean_of_all_stacks": {"electron_barrier_ev": 3.211, "hole_barrier_ev": 0.356, "percent_with_a_gap": 80.0}, "partly_crystallised": false, "strongest_bragg_peak_of_the_cations": 0.228, "mean_atom_of_the_channel_faces": {"bonds_to_insulator_anions": 1.95, "bonds_to_insulator_cations": 0.0, "bonds_along_the_face": 0.0, "share_with_under_four_bonds": 0.05}, "largest_force_left_ev_angstrom": 0.077, "quench_ps": 13.8, "structure_from_learned_potential": {"lattice_angstrom": [[8.708, 4.354, 0.0], [-4.354, 8.708, 0.0], [0.0, 0.0, 30.899]], "sites_fractional": [["Si", 0.9994, 0.0019, 0.4257], ["Si", 0.2878, 0.0998, 0.4184], ["Si", 0.1954, 0.4022, 0.4178], ["Si", 0.4988, 0.5005, 0.4203], ["Si", 0.3971, 0.8023, 0.424], ["Si", 0.7014, 0.8995, 0.4266], ["Si", 0.6089, 0.2034, 0.4189], ["Si", 0.8993, 0.3024, 0.4225], ["Si", 0.8018, 0.6028, 0.4228], ["Si", 0.0994, 0.6978, 0.4239], ["C", 0.2474, 0.2507, 0.3846], ["C", 0.3472, 0.9492, 0.3878], ["C", 0.4505, 0.6528, 0.3879], ["C", 0.5513, 0.3513, 0.386], ["C", 0.6513, 0.0468, 0.3889], ["C", 0.7468, 0.7517, 0.389], ["C", 0.8487, 0.4525, 0.388], ["C", 0.9459, 0.1486, 0.3888], ["C", 0.0528, 0.8525, 0.3894], ["C", 0.1478, 0.5536, 0.3863], ["Si", 0.0955, 0.1983, 0.3515], ["Si", 0.1977, 0.8991, 0.352], ["Si", 0.2998, 0.6018, 0.3519], ["Si", 0.3994, 0.3002, 0.3508], ["Si", 0.4997, 0.9988, 0.3524], ["Si", 0.6006, 0.701, 0.3523], ["Si", 0.7019, 0.4015, 0.3514], ["Si", 0.8002, 0.0987, 0.3522], ["Si", 0.9006, 0.8013, 0.3534], ["Si", 0.9987, 0.501, 0.3516], ["C", 0.15, 0.05, 0.3171], ["C", 0.45, 0.15, 0.3171], ["C", 0.35, 0.45, 0.3171], ["C", 0.65, 0.55, 0.3171], ["C", 0.55, 0.85, 0.3171], ["C", 0.85, 0.95, 0.3171], ["C", 0.75, 0.25, 0.3171], ["C", 0.05, 0.35, 0.3171], ["C", 0.95, 0.65, 0.3171], ["C", 0.25, 0.75, 0.3171], ["Si", 0.0, 0.0, 0.2818], ["Si", 0.3, 0.1, 0.2818], ["Si", 0.2, 0.4, 0.2818], ["Si", 0.5, 0.5, 0.2818], ["Si", 0.4, 0.8, 0.2818], ["Si", 0.7, 0.9, 0.2818], ["Si", 0.6, 0.2, 0.2818], ["Si", 0.9, 0.3, 0.2818], ["Si", 0.8, 0.6, 0.2818], ["Si", 0.1, 0.7, 0.2818], ["C", 0.25, 0.25, 0.2466], ["C", 0.35, 0.95, 0.2466], ["C", 0.45, 0.65, 0.2466], ["C", 0.55, 0.35, 0.2466], ["C", 0.65, 0.05, 0.2466], ["C", 0.75, 0.75, 0.2466], ["C", 0.85, 0.45, 0.2466], ["C", 0.95, 0.15, 0.2466], ["C", 0.05, 0.85, 0.2466], ["C", 0.15, 0.55, 0.2466], ["Si", 0.1, 0.2, 0.2114], ["Si", 0.2, 0.9, 0.2114], ["Si", 0.3, 0.6, 0.2114], ["Si", 0.4, 0.3, 0.2114], ["Si", 0.5, 1.0, 0.2114], ["Si", 0.6, 0.7, 0.2114], ["Si", 0.7, 0.4, 0.2114], ["Si", 0.8, 0.1, 0.2114], ["Si", 0.9, 0.8, 0.2114], ["Si", 1.0, 0.5, 0.2114], ["C", 0.15, 0.05, 0.1761], ["C", 0.45, 0.15, 0.1761], ["C", 0.35, 0.45, 0.1761], ["C", 0.65, 0.55, 0.1761], ["C", 0.55, 0.85, 0.1761], ["C", 0.85, 0.95, 0.1761], ["C", 0.75, 0.25, 0.1761], ["C", 0.05, 0.35, 0.1761], ["C", 0.95, 0.65, 0.1761], ["C", 0.25, 0.75, 0.1761], ["Si", 0.0, 0.0, 0.1409], ["Si", 0.3, 0.1, 0.1409], ["Si", 0.2, 0.4, 0.1409], ["Si", 0.5, 0.5, 0.1409], ["Si", 0.4, 0.8, 0.1409], ["Si", 0.7, 0.9, 0.1409], ["Si", 0.6, 0.2, 0.1409], ["Si", 0.9, 0.3, 0.1409], ["Si", 0.8, 0.6, 0.1409], ["Si", 0.1, 0.7, 0.1409], ["C", 0.25, 0.25, 0.1057], ["C", 0.35, 0.95, 0.1057], ["C", 0.45, 0.65, 0.1057], ["C", 0.55, 0.35, 0.1057], ["C", 0.65, 0.05, 0.1057], ["C", 0.75, 0.75, 0.1057], ["C", 0.85, 0.45, 0.1057], ["C", 0.95, 0.15, 0.1057], ["C", 0.05, 0.85, 0.1057], ["C", 0.15, 0.55, 0.1057], ["Si", 0.1015, 0.1982, 0.0715], ["Si", 0.1995, 0.9002, 0.071], ["Si", 0.3017, 0.6014, 0.0691], ["Si", 0.4017, 0.3018, 0.0699], ["Si", 0.4972, 0.0069, 0.0712], ["Si", 0.6007, 0.7008, 0.0687], ["Si", 0.7013, 0.3986, 0.0697], ["Si", 0.7994, 0.0993, 0.0724], ["Si", 0.8993, 0.7965, 0.0701], ["Si", 0.0001, 0.4985, 0.071], ["C", 0.1514, 0.0488, 0.0358], ["C", 0.4513, 0.1585, 0.0328], ["C", 0.3556, 0.4501, 0.0306], ["C", 0.6569, 0.5491, 0.029], ["C", 0.5434, 0.8579, 0.037], ["C", 0.8496, 0.9521, 0.0374], ["C", 0.7488, 0.2444, 0.0362], ["C", 0.0536, 0.3482, 0.037], ["C", 0.9501, 0.644, 0.0338], ["C", 0.2471, 0.7521, 0.0337], ["Si", 0.0003, 0.9954, 0.0022], ["Si", 0.2958, 0.1095, 0.9997], ["Si", 0.1954, 0.4031, 0.9994], ["Si", 0.5152, 0.4769, 0.9962], ["Si", 0.3917, 0.8208, 0.0016], ["Si", 0.6919, 0.9213, 0.0052], ["Si", 0.6065, 0.2015, 0.9962], ["Si", 0.9054, 0.2819, 0.0048], ["Si", 0.825, 0.5728, 0.9926], ["Si", 0.0977, 0.6974, 0.9989], ["O", 0.2504, 0.1082, 0.6693], ["N", 0.7195, 0.7931, 0.9697], ["N", 0.7597, 0.4417, 0.5238], ["N", 0.749, 0.1457, 0.5376], ["Si", 0.0699, 0.246, 0.8348], ["O", 0.777, 0.9144, 0.7157], ["Si", 0.0609, 0.6137, 0.5589], ["Si", 0.8936, 0.7875, 0.4925], ["O", 0.1843, 0.6138, 0.7373], ["O", 0.6181, 0.6226, 0.9082], ["O", 0.3475, 0.1147, 0.8982], ["N", 0.5333, 0.929, 0.5533], ["O", 0.8587, 0.4127, 0.9767], ["N", 0.7939, 0.2064, 0.6808], ["Si", 0.5092, 0.0517, 0.7767], ["N", 0.075, 0.125, 0.7894], ["Si", 0.8234, 0.4617, 0.8316], ["Si", 0.1264, 0.9036, 0.5499], ["N", 0.5085, 0.1801, 0.5894], ["N", 0.7269, 0.7457, 0.5038], ["N", 0.0495, 0.2079, 0.8866], ["N", 0.943, 0.2095, 0.6031], ["N", 0.9135, 0.7187, 0.6685], ["Si", 0.3809, 0.2076, 0.8552], ["Si", 0.6223, 0.3154, 0.9016], ["N", 0.8354, 0.9057, 0.8003], ["N", 0.0455, 0.0442, 0.5335], ["Si", 0.8021, 0.3794, 0.671], ["Si", 0.3697, 0.8739, 0.5751], ["Si", 0.6502, 0.2413, 0.7126], ["O", 0.4535, 0.0921, 0.8246], ["N", 0.4263, 0.422, 0.5904], ["N", 0.7449, 0.2564, 0.4518], ["Si", 0.4727, 0.5903, 0.5767], ["O", 0.7251, 0.6809, 0.7533], ["N", 0.2208, 0.9485, 0.5972], ["Si", 0.643, 0.5349, 0.7521], ["N", 0.5701, 0.3437, 0.9602], ["N", 0.2546, 0.732, 0.4513], ["Si", 0.2217, 0.8028, 0.8506], ["Si", 0.4193, 0.2835, 0.5548], ["N", 0.1484, 0.0754, 0.4531], ["N", 0.9238, 0.5484, 0.5872], ["N", 0.8477, 0.6376, 0.8505], ["N", 0.9622, 0.1441, 0.972], ["O", 0.3298, 0.554, 0.6729], ["N", 0.643, 0.6058, 0.5724], ["O", 0.9512, 0.4493, 0.6662], ["Si", 0.6363, 0.0651, 0.5747], ["N", 0.3504, 0.4334, 0.4475], ["N", 0.6933, 0.4198, 0.7133], ["N", 0.5525, 0.8787, 0.7749], ["N", 0.2136, 0.816, 0.6721], ["Si", 0.6564, 0.5859, 0.5158], ["N", 0.0394, 0.8722, 0.738], ["Si", 0.8781, 0.8016, 0.9417], ["O", 0.732, 0.0235, 0.6156], ["Si", 0.2732, 0.6806, 0.643], ["Si", 0.1624, 0.9752, 0.6496], ["N", 0.6204, 0.1551, 0.756], ["N", 0.6648, 0.0572, 0.97], ["O", 0.4825, 0.3288, 0.873], ["Si", 0.4232, 0.749, 0.7785], ["O", 0.1519, 0.5504, 0.9752], ["N", 0.0226, 0.844, 0.9719], ["N", 0.0048, 0.7767, 0.5374], ["Si", 0.9262, 0.1653, 0.5528], ["O", 0.4542, 0.694, 0.9683], ["Si", 0.5782, 0.7555, 0.9355], ["N", 0.9871, 0.992, 0.6584], ["N", 0.2428, 0.8484, 0.9008], ["N", 0.2487, 0.2772, 0.8243], ["N", 0.7008, 0.3927, 0.6235], ["N", 0.471, 0.6544, 0.5166], ["N", 0.0606, 0.8483, 0.8313], ["N", 0.4653, 0.584, 0.752], ["N", 0.2801, 0.845, 0.528], ["N", 0.2838, 0.2362, 0.5176], ["O", 0.9613, 0.3716, 0.8208], ["Si", 0.0861, 0.1989, 0.9361], ["N", 0.3477, 0.966, 0.9719], ["Si", 0.3633, 0.9548, 0.9153], ["Si", 0.3474, 0.2054, 0.6992], ["N", 0.4989, 0.2551, 0.6766], ["Si", 0.6812, 0.0056, 0.9145], ["Si", 0.9226, 0.8662, 0.6935], ["O", 0.6728, 0.1565, 0.8933], ["Si", 0.8877, 0.8143, 0.8458], ["N", 0.5366, 0.9012, 0.9083], ["Si", 0.0085, 0.9511, 0.787], ["Si", 0.5654, 0.822, 0.5094], ["Si", 0.8662, 0.1098, 0.6394], ["Si", 0.7039, 0.2846, 0.5063], ["O", 0.4397, 0.1618, 0.4445], ["N", 0.5281, 0.3132, 0.5095], ["N", 0.3423, 0.723, 0.8247], ["Si", 0.2853, 0.6829, 0.5053], ["N", 0.8607, 0.9337, 0.4568], ["O", 0.9926, 0.2694, 0.5139], ["Si", 0.9699, 0.5944, 0.64], ["N", 0.8807, 0.6259, 0.9398], ["O", 0.1322, 0.6249, 0.6155], ["O", 0.0515, 0.3555, 0.4422], ["Si", 0.3164, 0.5144, 0.7257], ["Si", 0.229, 0.2148, 0.7725], ["Si", 0.1812, 0.7802, 0.726], ["N", 0.7558, 0.4123, 0.8826], ["O", 0.701, 0.4594, 0.7967], ["Si", 0.1245, 0.1655, 0.5035], ["O", 0.3488, 0.1078, 0.7479], ["N", 0.8267, 0.8947, 0.8968], ["Si", 0.7783, 0.5774, 0.8981], ["N", 0.2706, 0.3363, 0.7303], ["N", 0.1914, 0.562, 0.5288], ["N", 0.3919, 0.7197, 0.604], ["O", 0.6455, 0.5482, 0.4492], ["O", 0.316, 0.8388, 0.7487], ["Si", 0.392, 0.2943, 0.4783], ["Si", 0.5376, 0.3181, 0.6252], ["Si", 0.7653, 0.4833, 0.5801], ["N", 0.5399, 0.8641, 0.4548], ["N", 0.2253, 0.252, 0.968], ["N", 0.945, 0.6597, 0.4537], ["Si", 0.7211, 0.8478, 0.761]]}, "structure_after_r2scan": {"lattice_angstrom": [[8.708, 4.354, 0.0], [-4.354, 8.708, 0.0], [0.0, 0.0, 30.899]], "sites_fractional": [["Si", 0.9999, 0.0009, 0.4263], ["Si", 0.2887, 0.0986, 0.4189], ["Si", 0.1963, 0.4012, 0.4184], ["Si", 0.4996, 0.4993, 0.4204], ["Si", 0.3975, 0.8011, 0.4246], ["Si", 0.7024, 0.898, 0.4273], ["Si", 0.6091, 0.2025, 0.4193], ["Si", 0.8996, 0.3018, 0.423], ["Si", 0.8016, 0.6017, 0.4232], ["Si", 0.1005, 0.6963, 0.4244], ["C", 0.2482, 0.2496, 0.385], ["C", 0.348, 0.9484, 0.3879], ["C", 0.4508, 0.652, 0.388], ["C", 0.5516, 0.35, 0.3861], ["C", 0.6513, 0.0462, 0.3891], ["C", 0.7471, 0.7509, 0.3891], ["C", 0.8492, 0.4518, 0.3881], ["C", 0.9462, 0.148, 0.389], ["C", 0.0535, 0.8516, 0.3896], ["C", 0.1485, 0.5525, 0.3865], ["Si", 0.0959, 0.1984, 0.352], ["Si", 0.1982, 0.8989, 0.3524], ["Si", 0.3, 0.6017, 0.3523], ["Si", 0.3996, 0.2999, 0.3512], ["Si", 0.5, 0.9986, 0.3528], ["Si", 0.6007, 0.7007, 0.3527], ["Si", 0.7019, 0.4014, 0.3517], ["Si", 0.8002, 0.0987, 0.3527], ["Si", 0.9008, 0.801, 0.3539], ["Si", 0.9991, 0.5005, 0.3521], ["C", 0.15, 0.05, 0.3171], ["C", 0.45, 0.15, 0.3171], ["C", 0.35, 0.45, 0.3171], ["C", 0.65, 0.55, 0.3171], ["C", 0.55, 0.85, 0.3171], ["C", 0.85, 0.95, 0.3171], ["C", 0.75, 0.25, 0.3171], ["C", 0.05, 0.35, 0.3171], ["C", 0.95, 0.65, 0.3171], ["C", 0.25, 0.75, 0.3171], ["Si", 0.0, 0.0, 0.2818], ["Si", 0.3, 0.1, 0.2818], ["Si", 0.2, 0.4, 0.2818], ["Si", 0.5, 0.5, 0.2818], ["Si", 0.4, 0.8, 0.2818], ["Si", 0.7, 0.9, 0.2818], ["Si", 0.6, 0.2, 0.2818], ["Si", 0.9, 0.3, 0.2818], ["Si", 0.8, 0.6, 0.2818], ["Si", 0.1, 0.7, 0.2818], ["C", 0.25, 0.25, 0.2466], ["C", 0.35, 0.95, 0.2466], ["C", 0.45, 0.65, 0.2466], ["C", 0.55, 0.35, 0.2466], ["C", 0.65, 0.05, 0.2466], ["C", 0.75, 0.75, 0.2466], ["C", 0.85, 0.45, 0.2466], ["C", 0.95, 0.15, 0.2466], ["C", 0.05, 0.85, 0.2466], ["C", 0.15, 0.55, 0.2466], ["Si", 0.1, 0.2, 0.2114], ["Si", 0.2, 0.9, 0.2114], ["Si", 0.3, 0.6, 0.2114], ["Si", 0.4, 0.3, 0.2114], ["Si", 0.5, 1.0, 0.2114], ["Si", 0.6, 0.7, 0.2114], ["Si", 0.7, 0.4, 0.2114], ["Si", 0.8, 0.1, 0.2114], ["Si", 0.9, 0.8, 0.2114], ["Si", 1.0, 0.5, 0.2114], ["C", 0.15, 0.05, 0.1761], ["C", 0.45, 0.15, 0.1761], ["C", 0.35, 0.45, 0.1761], ["C", 0.65, 0.55, 0.1761], ["C", 0.55, 0.85, 0.1761], ["C", 0.85, 0.95, 0.1761], ["C", 0.75, 0.25, 0.1761], ["C", 0.05, 0.35, 0.1761], ["C", 0.95, 0.65, 0.1761], ["C", 0.25, 0.75, 0.1761], ["Si", 0.0, 0.0, 0.1409], ["Si", 0.3, 0.1, 0.1409], ["Si", 0.2, 0.4, 0.1409], ["Si", 0.5, 0.5, 0.1409], ["Si", 0.4, 0.8, 0.1409], ["Si", 0.7, 0.9, 0.1409], ["Si", 0.6, 0.2, 0.1409], ["Si", 0.9, 0.3, 0.1409], ["Si", 0.8, 0.6, 0.1409], ["Si", 0.1, 0.7, 0.1409], ["C", 0.25, 0.25, 0.1057], ["C", 0.35, 0.95, 0.1057], ["C", 0.45, 0.65, 0.1057], ["C", 0.55, 0.35, 0.1057], ["C", 0.65, 0.05, 0.1057], ["C", 0.75, 0.75, 0.1057], ["C", 0.85, 0.45, 0.1057], ["C", 0.95, 0.15, 0.1057], ["C", 0.05, 0.85, 0.1057], ["C", 0.15, 0.55, 0.1057], ["Si", 0.1015, 0.1981, 0.0712], ["Si", 0.1998, 0.8998, 0.0707], ["Si", 0.3018, 0.6001, 0.0689], ["Si", 0.4021, 0.3012, 0.0695], ["Si", 0.4974, 0.0057, 0.0709], ["Si", 0.6009, 0.6995, 0.0687], ["Si", 0.7014, 0.3984, 0.0694], ["Si", 0.7993, 0.0991, 0.0722], ["Si", 0.8996, 0.7966, 0.0701], ["Si", 0.0002, 0.4985, 0.0707], ["C", 0.1514, 0.0482, 0.0362], ["C", 0.4516, 0.1568, 0.0332], ["C", 0.3563, 0.4493, 0.0311], ["C", 0.6557, 0.5483, 0.0299], ["C", 0.544, 0.8561, 0.0373], ["C", 0.8492, 0.9517, 0.0379], ["C", 0.7488, 0.2433, 0.0366], ["C", 0.0535, 0.3483, 0.0372], ["C", 0.9505, 0.6452, 0.0346], ["C", 0.2478, 0.7509, 0.034], ["Si", 0.9994, 0.9959, 0.0026], ["Si", 0.2966, 0.1072, 0.9998], ["Si", 0.1962, 0.4012, 0.9998], ["Si", 0.5146, 0.4787, 0.9957], ["Si", 0.3927, 0.8177, 0.0018], ["Si", 0.6928, 0.9185, 0.0055], ["Si", 0.6071, 0.1997, 0.9963], ["Si", 0.9047, 0.2835, 0.005], ["Si", 0.823, 0.5776, 0.9935], ["Si", 0.0974, 0.6967, 0.999], ["O", 0.2523, 0.1006, 0.6709], ["N", 0.7222, 0.7858, 0.9712], ["N", 0.7597, 0.438, 0.5249], ["N", 0.7501, 0.14, 0.5379], ["Si", 0.0708, 0.237, 0.835], ["O", 0.7782, 0.905, 0.7162], ["Si", 0.0628, 0.6086, 0.5602], ["Si", 0.8948, 0.7843, 0.4933], ["O", 0.186, 0.6054, 0.7381], ["O", 0.6246, 0.6149, 0.9102], ["O", 0.3493, 0.1081, 0.8987], ["N", 0.5349, 0.9238, 0.5543], ["O", 0.8558, 0.4163, 0.9785], ["N", 0.7965, 0.1991, 0.6816], ["Si", 0.5102, 0.0441, 0.7771], ["N", 0.0768, 0.1164, 0.7903], ["Si", 0.8256, 0.4549, 0.8319], ["Si", 0.128, 0.899, 0.5511], ["N", 0.5108, 0.1748, 0.5903], ["N", 0.7275, 0.7414, 0.5036], ["N", 0.0467, 0.197, 0.8868], ["N", 0.9441, 0.203, 0.6037], ["N", 0.9153, 0.7097, 0.6692], ["Si", 0.3826, 0.2008, 0.8554], ["Si", 0.623, 0.3113, 0.9017], ["N", 0.8381, 0.8968, 0.8009], ["N", 0.0483, 0.039, 0.534], ["Si", 0.8048, 0.372, 0.6719], ["Si", 0.371, 0.8683, 0.5764], ["Si", 0.6537, 0.2334, 0.7137], ["O", 0.4566, 0.0854, 0.8254], ["N", 0.4302, 0.4176, 0.5911], ["N", 0.7455, 0.2551, 0.4519], ["Si", 0.4758, 0.5865, 0.578], ["O", 0.727, 0.6727, 0.7556], ["N", 0.2218, 0.9424, 0.5984], ["Si", 0.6445, 0.5274, 0.7531], ["N", 0.5701, 0.3424, 0.961], ["N", 0.2553, 0.7307, 0.4518], ["Si", 0.2261, 0.7945, 0.8519], ["Si", 0.4224, 0.279, 0.5558], ["N", 0.1495, 0.074, 0.4533], ["N", 0.9265, 0.5417, 0.5881], ["N", 0.8522, 0.6301, 0.8514], ["N", 0.9619, 0.1453, 0.973], ["O", 0.3316, 0.5457, 0.6736], ["N", 0.6461, 0.6033, 0.574], ["O", 0.9551, 0.4399, 0.6669], ["Si", 0.6384, 0.0597, 0.5756], ["N", 0.352, 0.4316, 0.4477], ["N", 0.6976, 0.4119, 0.7148], ["N", 0.5537, 0.8711, 0.7755], ["N", 0.2186, 0.8093, 0.6735], ["Si", 0.6587, 0.5832, 0.518], ["N", 0.0405, 0.8626, 0.7388], ["Si", 0.88, 0.7993, 0.9418], ["O", 0.7342, 0.0177, 0.6162], ["Si", 0.2755, 0.6737, 0.6442], ["Si", 0.1643, 0.9677, 0.6512], ["N", 0.622, 0.1478, 0.7571], ["N", 0.6657, 0.0538, 0.9705], ["O", 0.4829, 0.3233, 0.8736], ["Si", 0.4253, 0.7403, 0.7803], ["O", 0.1519, 0.5489, 0.9765], ["N", 0.0222, 0.8441, 0.973], ["N", 0.0055, 0.7724, 0.5383], ["Si", 0.9271, 0.159, 0.5536], ["O", 0.4581, 0.6859, 0.9698], ["Si", 0.5813, 0.7487, 0.9361], ["N", 0.9893, 0.9845, 0.6595], ["N", 0.2425, 0.8399, 0.9026], ["N", 0.2494, 0.2687, 0.8254], ["N", 0.7019, 0.3879, 0.6247], ["N", 0.4733, 0.6515, 0.5175], ["N", 0.0649, 0.8411, 0.8323], ["N", 0.4667, 0.5759, 0.7532], ["N", 0.2815, 0.8405, 0.529], ["N", 0.285, 0.2334, 0.5179], ["O", 0.9639, 0.3646, 0.8219], ["Si", 0.0862, 0.1964, 0.9361], ["N", 0.3485, 0.9626, 0.9726], ["Si", 0.3626, 0.9483, 0.9157], ["Si", 0.3498, 0.1985, 0.7002], ["N", 0.5011, 0.2481, 0.6777], ["Si", 0.6815, 0.0008, 0.9146], ["Si", 0.9242, 0.8571, 0.6941], ["O", 0.6718, 0.1515, 0.8939], ["Si", 0.8921, 0.8067, 0.8456], ["N", 0.5375, 0.8946, 0.9101], ["Si", 0.0109, 0.9427, 0.7873], ["Si", 0.5659, 0.8188, 0.5099], ["Si", 0.8694, 0.103, 0.6402], ["Si", 0.7062, 0.2806, 0.5071], ["O", 0.4406, 0.161, 0.4445], ["N", 0.5299, 0.3064, 0.5102], ["N", 0.3505, 0.7163, 0.8277], ["Si", 0.2866, 0.6796, 0.5059], ["N", 0.8616, 0.9316, 0.4572], ["O", 0.9923, 0.2632, 0.514], ["Si", 0.9727, 0.5859, 0.6411], ["N", 0.8856, 0.6242, 0.9405], ["O", 0.1348, 0.6184, 0.6164], ["O", 0.0519, 0.3547, 0.4422], ["Si", 0.3185, 0.507, 0.7265], ["Si", 0.2305, 0.2068, 0.7732], ["Si", 0.1832, 0.772, 0.7272], ["N", 0.7591, 0.4061, 0.8835], ["O", 0.7012, 0.4514, 0.7981], ["Si", 0.1258, 0.1615, 0.5043], ["O", 0.3514, 0.1003, 0.7493], ["N", 0.8255, 0.8893, 0.8973], ["Si", 0.7849, 0.5705, 0.8989], ["N", 0.2729, 0.3284, 0.7315], ["N", 0.1922, 0.5589, 0.5291], ["N", 0.3934, 0.7146, 0.605], ["O", 0.6463, 0.5455, 0.4484], ["O", 0.3139, 0.8302, 0.7522], ["Si", 0.3934, 0.2931, 0.4792], ["Si", 0.5397, 0.3125, 0.6265], ["Si", 0.767, 0.4784, 0.5817], ["N", 0.5406, 0.8622, 0.4553], ["N", 0.2252, 0.2498, 0.9686], ["N", 0.9458, 0.6582, 0.4537], ["Si", 0.7221, 0.84, 0.7616]]}, "definitions": "The barrier for holes is the channel's valence edge less the insulator's, and that for electrons is the insulator's conduction edge less the channel's. By our own rule, the glass's valence edge passes over one filled level for every 20 anions, which in oxides usually puts it 0.2 to 0.7 eV under the highest, and with nitrogen can put it further. Its conduction edge passes over up to as many empty levels that are spread over fewer than ten atoms.", "run_times": ["r²SCAN and HSE06 on the channel's crystal in our DFT code (8 atoms): 9 s on 16 vCPUs (AMD EPYC).", "melt, quench and vibrations of the glass with PET-MAD, 6 runs (129 atoms): 2,822 to 3,154 s each on 4 vCPUs (AMD EPYC).", "r²SCAN relaxation of the glass in our DFT code, 5 runs (129 atoms): 83 to 142 s each on 16 vCPUs (AMD EPYC, Intel Xeon).", "levels of the glass in our DFT code, once with HSE06 and twice with dielectric-dependent PBE0, 5 runs (129 atoms): 141 to 441 s each on 16 vCPUs (AMD EPYC, Intel Xeon).", "r²SCAN relaxation of the glass in our DFT code, with no result: 363 s on 16 vCPUs (Intel Xeon).", "melt and quench of the insulator on the channel with PET-MAD, 10 runs (254 atoms): 746 to 1,854 s each on 16 vCPUs (AMD EPYC, Intel Xeon).", "r²SCAN relaxation of the stack in our DFT code, 10 runs (254 atoms): 53 to 211 s each on 16 vCPUs (AMD EPYC, Intel Xeon)."]}